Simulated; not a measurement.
{"formula": "Sr3LaFe2O8", "space_group": "Amm2", "property": "relaxed structure and formation energy", "method": {"name": "r²SCAN+U (U = 2.5 eV on Fe)", "program": "dft", "known_error": "On oxides and halides with a U in our tests, it missed measured formation enthalpies by 0.03 eV per atom and volumes by 1% on average. Its competing phases and elements may have used any of our builds. Put on one zero, their energies agreed within 0.13 meV per atom in nine of ten, but about one magnetic run in fifty ended in another state."}, "notes": ["A learned potential took the relaxation's first steps, and DFT finished it. No distortion of lower symmetry was looked for, except any that an order of spins or orbitals brings, so the crystal may be unstable against one.", "The hull is built from a list of measured and predicted phases of these elements, in the same method. Most of those were relaxed by a learned potential and then loosely by DFT, which in a few left the potential's cell as it was.", "The energies of the metals with a U, and of O₂, F₂ and Cl₂, each have a shift that is fitted to measured formation enthalpies.", "A label such as Sr1 counts that element's sites, in the structure's order.", "The formation energy is relative to fcc Sr (ferromagnetic in r²SCAN, unlike the real metal; the moments lower that metal by about 8 meV per Sr atom), double hcp La, Fe's fitted energy and O₂'s fitted energy.", "Our list of phases has no other structure of this formula, so none was compared.", "Its gap is called direct or indirect in the zone of the magnetic cell, which is twice as large as the crystal's primitive cell and folds its bands.", "In our tests on oxides, the gap in r²SCAN with a U missed measured ones by 0.5 eV on average, and was about as often too wide as too narrow.", "r²SCAN+U can choose the wrong magnetic order, or give one to a crystal that really has none."], "caution": "Some of these results are doubtful; see the notes after them.", "structure": {"cell": {"a": 5.427, "b": 5.42, "c": 12.744}, "sites": [["Sr", "2a", 0, 0, 0], ["Sr", "2a", 0, 0, 0.2885], ["Sr", "2b", 0.5, 0, 0.4994], ["La", "2b", 0.5, 0, 0.7872], ["Fe", "2a", 0, 0, 0.6397], ["Fe", "2b", 0.5, 0, 0.145], ["O", "2a", 0, 0, 0.4856], ["O", "2a", 0, 0, 0.8031], ["O", "2b", 0.5, 0, 0.3087], ["O", "2b", 0.5, 0, 0.9682], ["O", "8f", 0.257, 0.247, 0.1451]], "relaxed_in": "r²SCAN+U (U = 2.5 eV on Fe)", "before_relaxation": {"source": "a guess, made by putting other elements into another crystal's structure, and relaxing or resizing it with learned potentials", "space_group": "Amm2", "cell": {"a": 5.409, "b": 5.403, "c": 12.677}, "sites": [["Sr", "2a", 0, 0, 0], ["Sr", "2a", 0, 0, 0.288], ["Sr", "2b", 0.5, 0, 0.4995], ["La", "2b", 0.5, 0, 0.7862], ["Fe", "2a", 0, 0, 0.6395], ["Fe", "2b", 0.5, 0, 0.1448], ["O", "2a", 0, 0, 0.4855], ["O", "2a", 0, 0, 0.8033], ["O", "2b", 0.5, 0, 0.3092], ["O", "2b", 0.5, 0, 0.967], ["O", "8f", 0.2582, 0.2459, 0.1449]]}}, "values": {"formation_energy_eV_per_atom": -2.715, "energy_above_hull_meV_per_atom": 7, "band_gap_eV": 0.19, "gap_is_direct": false, "least_direct_gap_eV": 0.5, "density_g_per_cm3": 5.68, "volume_Å3_per_atom": 13.39, "magnetic_order": "antiferromagnetic", "kind_of_order_is_decided_in_this_method": true, "net_moment_μB_per_formula_unit": 0.0, "dimensions_of_bonding": 3, "is_polar": true, "nearest_neighbours_Å": {"Fe–O": 1.88, "La–O": 2.31, "Sr–O": 2.43}, "neighbours": {"Sr1, Sr2 and Sr3": "9 O at 2.43 to 2.74 Å", "La": "9 O (1 at 2.31, 4 at 2.63 and 4 at 2.72 Å)", "Fe1 and Fe2": "6 O at 1.88 to 2.25 Å [FeO₆ octahedron, uneven bonds]", "O1": "1 Fe at 1.96 Å and 5 Sr (1 at 2.51 and 4 at 2.72 Å)", "O2": "1 Fe at 2.08 Å, 3 Sr (1 at 2.51 and 2 at 2.72 Å) and 2 La at 2.72 Å", "O3": "1 Fe at 2.09 Å, 3 Sr (1 at 2.43 and 2 at 2.73 Å) and 2 La at 2.72 Å", "O4": "1 Fe at 2.25 Å, 1 La at 2.31 Å and 4 Sr at 2.74 Å", "O5": "2 Fe at 1.88 and 1.96 Å (178° apart), 1 La at 2.63 Å and 3 Sr (2 at 2.66 and 1 at 2.68 Å)"}, "shortest_distances_of_other_pairs_Å": {"Sr–Fe": 3.24, "La–Fe": 3.26, "Sr–La": 3.67, "Sr–Sr": 3.68, "Fe–Fe": 3.84}, "lowest_mixture_of_other_formulas": [{"formula": "Sr2FeO4", "space_group": "I4/mmm", "share_of_atoms": 0.5, "formation_energy_eV_per_atom": -2.517, "structure_is_from": "the Materials Project"}, {"formula": "SrLaFeO4", "space_group": "P4/nmm", "share_of_atoms": 0.5, "formation_energy_eV_per_atom": -2.927, "structure_is_from": "our own calculations"}], "energy_above_that_mixture_meV_per_atom": 7}, "notes_on_the_results": {"notes": ["Through its 9 O, Sr1 shares faces with 5 Sr and 4 Fe, edges with 2 Sr and 2 La, and corners with 4 Sr, 4 La and 1 Fe. Through its 9 O, Sr2 shares faces with 1 Sr, 4 La and 4 Fe, edges with 4 Sr, and corners with 8 Sr and 1 Fe. Through its 9 O, Sr3 shares faces with 4 Sr, 1 La and 4 Fe, edges with 2 Sr and 2 La, and corners with 8 Sr and 1 Fe. Through its 9 O, La shares faces with 5 Sr and 4 Fe, edges with 4 Sr, and corners with 4 Sr, 4 La and 1 Fe. Through its 6 O, Fe1 shares faces with 6 Sr and 2 La, and corners with 2 Sr and 4 Fe (Fe–O–Fe 178°). Through its 6 O, Fe2 shares faces with 6 Sr and 2 La, and corners with 1 Sr, 1 La and 4 Fe (Fe–O–Fe 178°).", "The relaxed crystal is itself among the listed phases, one built by analogy with a form of Sr₃LaMn₂O₈.", "Occupations of the d shells' natural orbitals, out of 1 for each spin, with U = 2.5 eV on Fe: Fe1, majority 1.00 × 3, 0.95 × 2 and minority 0.30, 0.24, 0.13, 0.12 × 2; Fe2, majority 1.00 × 3, 0.99, 0.81 and minority 0.30 × 2, 0.15, 0.14, 0.13.", "The electrons with a U may settle in several states, and this is the lowest that a search found in this cell."]}, "run_times": {"relaxation_and_ground_state": ["The learned potential PET-OMat, first guess at the structure, which DFT may not use (14 atoms): 11 s on 4 vCPUs (AMD EPYC).", "r²SCAN+U single point, 11 runs: from 14 s (14 atoms, 120 k-points, light settings) to 30 s (14 atoms, 144 k-points, spin-polarised, light settings) on 4 vCPUs (AMD EPYC), summing to 4.0 min.", "r²SCAN+U single point, 16 runs (spin-polarised): from 13 s (28 atoms, 60 k-points, light settings) to 2.3 min (56 atoms, 72 k-points) on 16 vCPUs (AMD EPYC), summing to 9.0 min.", "r²SCAN+U search for the lowest filling of the orbitals, 2 runs (spin-polarised, light settings): 17 s (28 atoms, 8 k-points) and 22 s (14 atoms, 3×3×3 k-mesh) on 4 vCPUs (AMD EPYC).", "r²SCAN+U relaxation, 3 runs (spin-polarised): from 23 s (14 atoms, 120 k-points, 7 steps) to 2.1 min (56 atoms, 36 k-points, 8 steps) on 16 vCPUs (AMD EPYC), summing to 3.5 min.", "r²SCAN+U single point with band energies, 4 runs (28 atoms, 144 k-points, spin-polarised): from 34 s (bands at 17 k-points) to 70 s (bands at 94 k-points) on 16 vCPUs (AMD EPYC), summing to 3.2 min.", "Together these used 4.5 vCPU-hours."]}}